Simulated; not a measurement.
{"formula": "Ba3Bi2O6", "space_group": "I4/mmm", "property": "surface energy and band edges", "of": {"face": "(1 1 2)", "terminations": ["half a plane of O, with Ba at 0.97 Å beneath it as cut", "Bi, with half a plane of O at 0.39 Å and Ba at 0.54 Å beneath it as cut"]}, "method": {"name": "r²SCAN on a slab", "program": "dft"}, "notes": ["The cut isn't flat, but goes round some atoms.", "The cut breaks 17.4 Ba–O (2.91 to 3.25 Å) and 5.8 Bi–O (2.28 Å) bonds per nm², for the two new faces together.", "The slab's two sides differ, so its energy and stress are their means, and any pair of numbers is in the order of the terminations.", "The slab is bare and stoichiometric. A learned potential (PET-OMat) chose its cut.", "The values leave out spin–orbit coupling."], "caution": "Some of these results are doubtful; see the notes after them.", "values": {"mean_surface_energy_J_per_m2": null, "ionisation_energy_eV": null, "electron_affinity_eV": null}, "structure": {"cell": {"a": 4.569, "c": 20.377}, "sites": [["Ba", "2a", 0, 0, 0], ["Ba", "4e", 0, 0, 0.1808], ["Bi", "4e", 0, 0, 0.4067], ["O", "4e", 0, 0, 0.3041], ["O", "8g", 0, 0.5, 0.0927]], "relaxed_in": "r²SCAN", "starting_structure": "a calculated one, made by putting other elements into a structure from the Materials Project or the Crystallography Open Database and relaxing it with the learned potential PET-OMat", "slab": {"atoms": 66, "thickness_A": 18.5, "surface_cell": {"a": 6.46, "b": 10.69, "gamma": 90.0}}}, "ground_state": {"method": "r²SCAN", "program": "dft", "energy_above_hull_meV_per_atom": 42, "magnetic_order": "none"}, "notes_on_the_results": {"notes": ["As cut, the slab seems to have an electric field inside, from a polar cut or from charge that passes between its sides, and it wasn't relaxed. Another termination of this face needn't have one. Such a field tilts a slab's levels, and makes its energy depend on its thickness. So its figures are unreliable, and none is given as a value.", "The remaining notes are on the crystal's structure and ground state.", "The crystal lies 42 meV per atom above another structure of this formula, one built by analogy with a form of Ba₃Sb₂O₆, in space group P-1.", "At its size, the gap in r²SCAN is typically 20 to 40% too narrow, by our tests, and can be under half the real one."], "on_the_method": {"known_error": "None applies, since it gives no value."}}, "run_times": {"this_property": ["The learned potential PET-OMat, first guess at the structure, which DFT may not use (11 atoms): 14 s on 4 vCPUs (AMD EPYC).", "The learned potential PET-OMat, screening and relaxations of candidate slabs, 5 runs (at most 128 atoms): from 1.7 min (1 face) to 7.7 min (13 faces) on 16 vCPUs, summing to 17 min.", "r²SCAN relaxation in a fixed cell (55 atoms, 10 k-points, cell with vacuum, 5 steps): 2.5 min on 4 vCPUs (Intel Xeon Platinum 8259CL).", "r²SCAN relaxation in a fixed cell, 4 runs (cell with vacuum): from 24 s (55 atoms, 5 k-points, 7 steps) to 1.8 min (88 atoms, 5 k-points, 10 steps) on 16 vCPUs, summing to 4.2 min.", "r²SCAN single point, 5 runs: from 33 s (11 atoms, 189 k-points) to 1.9 min (55 atoms, 14 k-points, cell with vacuum) on 4 vCPUs (Intel Xeon), summing to 4.9 min.", "r²SCAN single point, 8 runs: from 15 s (33 atoms, 21 k-points, cell with vacuum) to 6.1 min (66 atoms, 54 k-points, cell with vacuum) on 16 vCPUs, summing to 14 min.", "r²SCAN single point with band energies, 2 runs (88 atoms, 14 k-points, bands at 13 k-points, cell with vacuum): 3.0 to 4.7 min each on 16 vCPUs (Intel Xeon).", "r²SCAN single point with band energies, 2 runs (11 atoms, bands at 1 k-point): 7 s (72 k-points) and 7 s (147 k-points) on 4 vCPUs (Intel Xeon).", "HSE06 single point with band energies (11 atoms, 72 k-points, bands at 2 k-points): 23 s on 16 vCPUs (AMD EPYC).", "HSE06 single point (55 atoms, 4 k-points, cell with vacuum): 1.7 min on 16 vCPUs (Intel Xeon).", "Together these used 12 vCPU-hours.", "These runs were for 4 cuts of its faces together."]}}